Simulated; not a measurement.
{"formula": "Ba2Ge", "space_group": "Pnma", "property": "point defect", "of": {"defect": "Ga on Ge's site"}, "method": {"name": "HSE06 supercell at one k-point, with the atoms held where r²SCAN left them after a search in PBEsol, and corrected for its size", "program": "VASP 6.6.1, with our DFT code for the band gap and the permittivities, our DFT code for the step to the valence-band top, and pydefect 0.10.1 for the correction", "known_error": "Only two deep acceptors' levels were checked, which were 0.06 and 0.13 eV deeper than measured. Any check of this hybrid's levels against measurement, here or in the notes, used r²SCAN's step from the supercell's highest filled level to the valence-band top. None was repeated with the hybrid's own step, which is used here. That step is calculated in our DFT code, and is taken to be the same in VASP."}, "notes": ["Charges from +3 to −1 were calculated, in a supercell of 48 atoms whose images lie 13.2 Å apart. There, at one mean-value k-point, away from Γ, VASP relaxed 17 defect structures with PBEsol, and then, with r²SCAN, the best at each charge that the defect held. A relaxation stops, often at its first step in the second functional, once it is predicted to gain under 4 meV more in the first or 8 meV in the second, and that gain is counted. One that runs out of steps may have up to 50 meV left. The size correction (after Kumagai and Oba) uses a static permittivity of 25 to 38 by axis, from our DFT code's perturbation theory with r²SCAN. That functional gives this crystal a direct gap of only 0.19 eV, so the permittivity is a rough one, from a coarse k-mesh that avoids the points of high symmetry.", "Only the nearest neighbours are listed, so longer bonds may be left out."], "caution": "Some of these results are doubtful; see the notes after them.", "structure": {"cell": {"a": 8.485, "b": 5.443, "c": 10.143}, "sites": [["Ba", "4c", 0.0173, 0.25, 0.1716], ["Ba", "4c", 0.1466, 0.25, 0.5846], ["Ge", "4c", 0.2491, 0.25, 0.9017]], "relaxed_in": "r²SCAN", "starting_structure": "a measured one from the Crystallography Open Database"}, "values": {"host_band_gap_eV": 0.31, "stable_charges": [0, -1], "transition_levels": [{"charges": "0/-1", "above_valence_band_eV": 0.25, "below_conduction_band_eV": 0.07}]}, "ground_state": {"method": "r²SCAN", "program": "our DFT code", "energy_above_hull_meV_per_atom": 0, "magnetic_order": "none"}, "notes_on_the_results": {"notes": ["VASP then ran HSE06 on three of the defect's structures and on the perfect cell, with the atoms held. Those are the states that were stable in r²SCAN or might become so, and the hybrid hasn't tested any other charge. The valence-band top is the perfect cell's highest level, moved by HSE06's own step from its k-point to the true top, and the gap of 0.3 eV is HSE06's by our DFT code. The step from the perfect cell's highest filled level to the valence-band top is 0.38 eV, by two HSE06 runs in our DFT code on r²SCAN's structures: the perfect supercell at its one k-point, and the crystal's own cell on a k-mesh. Having only one k-point shifts that level, usually downwards through the exact exchange, and counting the step from it cancels that error.", "As the Fermi level rises through the gap, the defect's charge goes from 0 to −1. (0/−1) lies 0.25 eV above the valence-band top and 0.07 eV below the conduction-band bottom. No positive state was found to be stable in the gap (though the crossing (+1/0) lies only 0.03 eV inside the valence band).", "At a charge of −1, it has 7 Ba at 3.33 to 3.66 Å, where Ge had 7 Ba at 3.33 to 3.61 Å. At a charge of 0, with one unpaired electron and 41% of the atoms' spin on one Ga, it has 7 Ba at 3.33 to 3.70 Å, where Ge had 7 Ba at 3.33 to 3.61 Å.", "The level (0/−1) lies so near the conduction-band bottom that the charge −1 may not be stable.", "The remaining notes are on the crystal's structure and ground state.", "In r²SCAN, a gap as narrow as this crystal's is often half the real one, or less."]}, "run_times": {"this_property": ["Our DFT code, r²SCAN single point, 2 runs (12 atoms): 12 s (24 k-points) and 19 s (90 k-points) on 4 vCPUs (AMD EPYC).", "Our DFT code, HSE06 single point with band energies, 2 runs (12 atoms, 32 k-points): 1.9 min (bands at 2 k-points) and 2.0 min (bands at 4 k-points) on 32 vCPUs (AMD EPYC).", "Our DFT code, r²SCAN single point with band energies (12 atoms, 54 k-points, bands at 4 k-points): 17 s on 4 vCPUs (AMD EPYC).", "Our DFT code, r²SCAN DFPT permittivity and Born charges with their ground state (12 atoms, 24 k-points): 3.1 min on 16 vCPUs (AMD EPYC).", "Our DFT code, r²SCAN DFPT Γ-point phonons with their ground state (12 atoms, 24 k-points): 9.8 min on 16 vCPUs (AMD EPYC).", "pydefect, finite-size charge corrections, 21 runs: 2 to 3 s each on 4 vCPUs (AMD EPYC), summing to 48 s.", "Our DFT code, HSE06 single point of the perfect supercell for the step to the valence-band top (48 atoms, 1 k-point): 42 s on 16 vCPUs (Intel Xeon).", "Our DFT code, HSE06 single point with band edges for the step to the valence-band top (12 atoms, 45 k-points): 29 s on 16 vCPUs (Intel Xeon).", "Its runs, timed or not, include those on the perfect crystal, and the semilocal search for the defect's structures."]}}